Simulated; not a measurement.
{"formula": "Al", "space_group": "Fm-3m", "property": "phonon-limited electrical resistivity", "method": {"name": "Harmonic phonons and their coupling to the electrons by linear response in r²SCAN, without spin–orbit coupling, and then the Boltzmann equation, whose result our own script scales to the converged plasma energy", "program": "dft", "known_error": "In our tests it gave 0.8 to 1.4 times the measured resistivities of 15 elements, and over twice that of Cd."}, "notes": ["The mesh of phonons stands for a supercell 14 Å wide. The electrons' smearing of 0.4 eV, with which the phonons were calculated, can hide a weak charge-density wave.", "The wire is a square one, whose walls scatter every electron diffusely.", "In our tests on 20 superconductors, λ in r²SCAN was typically 1.5 times the value inferred from experiment."], "caution": "Some of these results are doubtful; see the notes after them.", "values": {"resistivity_300K_microohm_cm": 2.2, "resistivity_rise_300K_percent_per_K": 0.4, "resistivity_77K_microohm_cm": 0.19, "resistivity_of_8nm_wire_along_best_of_three_axes_300K_microohm_cm": 9.1, "current_weighted_mean_free_path_300K_nm": 27, "drude_lifetime_300K_fs": 15, "electronic_thermal_conductivity_by_wiedemann_franz_300K_W_per_m_K": 340, "plasma_energy_eV": 12.4, "root_mean_square_fermi_speed_1e6_m_per_s": 1.57, "states_of_both_spins_at_fermi_level_per_eV_per_atom": 0.38, "electron_phonon_coupling_lambda": 0.38, "transport_electron_phonon_coupling": 0.31, "phonon_energy_below_which_half_of_the_transport_coupling_lies_meV": 28}, "measured": ["The measured resistivity is 2.66 μΩ cm, extrapolated to zero copper from dilute Al–Cu alloys, at room temperature, by eddy-current measurement, on castings (Chao and Karnesky, arXiv:1601.02279, 2016).", "A measured resistivity includes scattering by defects, and in a magnet by spins.", "Measured: electron–phonon coupling constant 0.38 (by McMillan's formula).", "Measured: electron–phonon coupling constant 0.4.", "Measured: plasma energy 15.1 eV (Drude plasma energy).", "Measured: plasma energy 14.98 eV.", "Measured: plasma energy 14.8 eV.", "Measured: resistivity 2.7 μΩ cm (fcc, 298 K).", "Measured: resistivity 2.82 μΩ cm (bulk).", "Measured: resistivity 2.6 μΩ cm (fcc, 273 K)."], "structure": {"cell": {"a": 3.993}, "sites": [["Al", "4a", 0, 0, 0]], "relaxed_in": "r²SCAN", "starting_structure": "a measured one from the Crystallography Open Database"}, "ground_state": {"method": "r²SCAN", "program": "dft", "energy_above_hull_meV_per_atom": 0, "magnetic_order": "none"}, "notes_on_the_results": {"notes": ["In μΩ cm, the resistivity is 1207 times the transport coupling, λ_tr, over the square of the plasma energy in eV, times 0.90 for how fully 300 K excites the phonons, and times 0.97 for the rest: the current favours the states that scatter least, and the bands change within kT of the Fermi level. The rise with temperature and the value at 77 K are by Ziman's formula, which at 77 K lay 10 to 80% above the full Boltzmann equation in our tests.", "The mean free path isn't scaled to the converged plasma energy, and its convergence with the mesh for the Fermi surface wasn't checked. With an eighth of the points on the mesh for the Fermi surface, the resistivity comes out 7% lower, and the wire's differs by 1%. That is usually mostly the coarser mesh's own error, and no error bar. The full mesh's density of states is within 3% of the converged one. The phonons' own mesh wasn't refined. The phonons were calculated directly at none of the wavevectors that would double the primitive cell, so an instability there could be missed.", "The remaining notes are on the crystal's structure and ground state.", "Learned potentials relaxed some other structures of this formula and put them higher, and DFT didn't calculate them, so one may still be lower."]}, "run_times": {"this_property": ["r²SCAN single point (1 atom, 8×8×8 k-mesh): 1 s on 4 vCPUs (Intel Xeon).", "r²SCAN relaxation, 2 runs (1 atom, 3 steps): 3 s (18×18×18 k-mesh) and 5 s (23×23×23 k-mesh) on 4 vCPUs (Intel Xeon).", "r²SCAN DFPT electron–phonon coupling with its ground state, Boltzmann resistivity and Eliashberg equations (1 atom, 15×15×15 k-mesh, 5×5×5 q-mesh, 42×42×42 fine k- and q-mesh): 4.0 min on 16 vCPUs (Intel Xeon).", "Together these used 65 vCPU-minutes."]}}